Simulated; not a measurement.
{"formula": "ScNi2Zn", "space_group": "I4/mmm", "property": "orbital make-up of the electronic states", "method": {"name": "r²SCAN, with Löwdin's projections of the states", "program": "our DFT code", "known_error": "In our tests on 61 crystals, our DFT code and VASP agreed within 0.05 eV on a centre and 1 point on a share nine times in ten, but another choice of orbitals often changes a share by 10 to 60% of itself, and typically moves a centre by 0.1 eV, or by 0.3 for an early metal's d and 0.7 for a metal's p."}, "notes": ["Our DFT code projects the states on free atoms' orbitals, made orthogonal by Löwdin's method, and our own script averages over energy, so counts and shares are approximate.", "A shell's centre is the mean energy of the middle 80% of its filled states, over all its element's atoms, and its marks are the means around their 10% and 90% points. Its count includes its share of the bonds, so a formally empty shell has one too.", "In our tests against measurement (in arXiv:1505.05245 and arXiv:2007.11150), r²SCAN put the d states of Zn and Cd 1.6 to 3.2 eV too high.", "Energies are from the Fermi level, and states are counted down to −12 eV, or −17 for Sc 3d and Zn 3d. A shell may have gaps between its marks, so its centre is a mean and needn't be a level. Weight in a distant band can pull a mark far out, and the centre too.", "Densities of states are of both spins, and are converged to about 5%, except beside narrow peaks and in dips. Those at the Fermi level are averaged over about 0.1 eV, so beside a steep edge they take in its tail.", "The rest of the states lies in shells that aren't named, such as most elements' outer s, or in no orbital, as between the atoms. Most metals' empty p shells aren't projected on, so their neighbours' counts and shares take in part of that weight.", "The d shell of Sc is wide enough to take in part of the neighbours' states, so its weight in the filled states and at the Fermi level can be too high."], "values": {"filled_shells": {"Sc 3d": {"electrons_per_atom": 2.1, "centre_eV": -2.45, "lower_mark_eV": -5.1, "upper_mark_eV": -0.5}, "Ni 3d": {"electrons_per_atom": 8.9, "centre_eV": -1.94, "lower_mark_eV": -3.0, "upper_mark_eV": -1.1}, "Zn 3d": {"electrons_per_atom": 9.9, "centre_eV": -7.17, "lower_mark_eV": -7.3, "upper_mark_eV": -7.0}}, "states_at_the_fermi_level_per_eV_per_atom": 0.69, "mean_states_per_eV_per_atom_in_ranges_from_the_fermi_level": {"−1.5 to 0 eV": 0.88, "−0.3 to 0 eV": 0.89, "0 to 0.3 eV": 0.61, "0 to 1.5 eV": 0.53}, "shares_at_the_fermi_level_percent": {"Ni 3d": 47, "Sc 3d": 22, "the rest": 31}, "states_at_the_fermi_level_per_eV_per_atom_of_its_element": {"Sc 3d": 0.61, "Ni 3d": 0.64, "Zn 3d": 0.011}}, "structure": {"cell": {"a": 4.216, "c": 6.014}, "sites": [["Sc", "2a", 0, 0, 0], ["Ni", "4d", 0, 0.5, 0.25], ["Zn", "2b", 0, 0, 0.5]], "relaxed_in": "r²SCAN", "starting_structure": "a calculated one from the Alexandria database"}, "ground_state": {"method": "r²SCAN", "program": "our DFT code", "energy_above_hull_meV_per_atom": 49, "magnetic_order": "none", "kind_of_order_is_decided_in_this_method": false}, "notes_on_the_results": {"notes": ["Within 1.5 eV of the Fermi level the density of states, per eV and atom and averaged over about 0.1 eV, is highest (3.23) at the lower end of that range. Within 1.5 eV of the Fermi level it is lowest (0.20) at −0.50 eV.", "The remaining notes are on the crystal's structure and ground state.", "The crystal's structure is within 0.1 Å of space group Fm-3m.", "The crystal's relaxation began in space group Pmmn with 8 atoms in the primitive cell, and ended within 0.03 Å of the higher symmetry of space group I4/mmm."]}, "run_times": {"this_property": ["Our DFT code, r²SCAN single point with density of states (8 atoms, 486 k-points, 2,816-point k-mesh for the density of states): 21 s on 16 vCPUs (Intel Xeon)."]}}